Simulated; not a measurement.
{"formula": "HoPtSb", "space_group": "F-43m", "property": "Seebeck coefficient against doping and temperature", "of": {"carriers": "holes"}, "method": {"name": "Boltzmann equation at a constant relaxation time, on r²SCAN's bands with spin–orbit coupling", "program": "VASP 6.6.1 and BoltzTraP2 26.3.1", "known_error": "In our tests on 18 doped crystals with gaps under 1 eV in r²SCAN, it missed 76 measured coefficients by 24 μV/K in the median, and nine in ten by under 100."}, "notes": ["The bands are VASP's, with its own PAW files, since our DFT code can't give spin–orbit coupling with the PAW files that we made to hold 4f in the core. So their gap without the coupling can differ from the ground state's.", "BoltzTraP2 interpolated the bands from 89 k-points that symmetry leaves distinct, and misses further points near the edges by about 2 meV.", "In an intermetallic compound of a transition metal, HSE06 can make the gap far too wide.", "Each mass is that of one parabolic band with as many holes and the same conductivity or Seebeck coefficient. Those are of the holes alone, and count the undoped crystal's own among them.", "While one sign of carrier conducts, the coefficient depends on how the relaxation time changes with energy, and not on its length. The second set of values has scattering in proportion to the density of states, which in doped crystals missed measurements by more, nearly always falling short, and sometimes had the wrong sign.", "Doping only moves the Fermi level in the static crystal's bands, which is crude at 10²¹ per cm³. Phonon drag and polarons are left out, and whether the crystal can be so doped or so heated isn't calculated.", "The remaining notes are on the crystal's structure and ground state.", "Ho is calculated as trivalent, with its 4f electrons held in the core, so their moment and levels are left out. Its PAW file is pslibrary's, regenerated with an added f projector that was set by agreement with VASP.", "The ground state's band edges weren't searched for again with spin–orbit coupling, so its gap with that may be too wide. The ground state's two gaps alone don't show whether spin–orbit coupling has inverted the bands.", "With spin–orbit coupling a gap in r²SCAN is usually too narrow, unless the bands are inverted, so it needn't be nearer the real one than the gap without.", "The ground state's values with spin–orbit coupling are our DFT code's without it, plus the changes that VASP finds in r²SCAN, since our DFT code can't add it with our PAW files that hold 4f electrons in the core."], "caution": "Some of these results are doubtful; see the notes after them.", "values": {"net_doping_per_cm3": [1e+18, 1e+19, 1e+20, 1e+21], "seebeck_coefficient_microvolt_per_K": {"300 K": [342, 169, 56, null], "600 K": [99, 246, 108, null], "900 K": [41, 174, 152, null]}, "seebeck_coefficient_with_scattering_by_density_of_states_microvolt_per_K": {"300 K": [100, 116, 21, null], "600 K": [-152, 26, 48, null], "900 K": [-97, -71, 61, null]}, "conductivity_over_relaxation_time_1e18_per_ohm_m_s": {"300 K": [0.13, 1.2, 9.6, null], "600 K": [0.31, 1.1, 9.2, null], "900 K": [1.2, 1.5, 8.6, null]}, "undoped_seebeck_coefficient_microvolt_per_K": {"300 K": -162, "600 K": -33, "900 K": 20}, "undoped_seebeck_coefficient_with_scattering_by_density_of_states_microvolt_per_K": {"300 K": -241, "600 K": -136, "900 K": -97}, "undoped_conductivity_over_relaxation_time_1e18_per_ohm_m_s": {"300 K": 0.033, "600 K": 0.3, "900 K": 1.1}, "undoped_carriers_of_each_sign_per_cm3": {"300 K": 4.4e+16, "600 K": 1e+18, "900 K": 6.7e+18}, "fermi_level_below_the_valence_band_top_eV": {"300 K": [-0.04, 0.03, 0.19, null], "600 K": [-0.12, -0.01, 0.18, null], "900 K": [-0.11, -0.06, 0.15, null]}, "conductivity_mass_in_electron_masses": {"300 K": [0.23, 0.24, 0.29, null], "600 K": [0.26, 0.26, 0.31, null], "900 K": [0.29, 0.29, 0.33, null]}, "seebeck_mass_in_electron_masses": {"300 K": [0.33, 0.34, 0.41, null], "600 K": [0.36, 0.37, 0.43, null], "900 K": [0.41, 0.41, 0.46, null]}, "highest_power_factor_over_relaxation_time_1e10_W_per_m_K2_s": {"300 K": 3.6, "600 K": 11, "900 K": 25}, "doping_at_that_power_factor_per_cm3": {"300 K": 2e+19, "600 K": 7e+20, "900 K": 7e+20}, "seebeck_coefficient_at_that_power_factor_microvolt_per_K": {"300 K": 127, "600 K": 51, "900 K": 74}, "with_a_coefficient_of_at_least_100_microvolt_per_K": {"highest_power_factor_over_relaxation_time_1e10_W_per_m_K2_s": {"600 K": 11, "900 K": 22}, "doping_at_that_power_factor_per_cm3": {"600 K": 9e+19, "900 K": 3e+20}, "seebeck_coefficient_at_that_power_factor_microvolt_per_K": {"600 K": 114, "900 K": 100}}, "gap_of_these_bands_eV": 0.16}, "structure": {"cell": {"a": 6.548}, "sites": [["Ho", "4a", 0, 0, 0], ["Pt", "4c", 0.25, 0.25, 0.25], ["Sb", "4b", 0.5, 0.5, 0.5]], "relaxed_in": "r²SCAN", "starting_structure": "a calculated one from the Materials Project"}, "ground_state": {"method": "r²SCAN", "program": "our DFT code", "energy_above_hull_meV_per_atom": 0, "magnetic_order_without_4f_moments": "none"}, "notes_on_the_results": {"notes": ["The undoped crystal's own electrons and holes change the coefficient by 10 μV/K or more up to 10¹⁹ per cm³ at 600 K and up to 10¹⁹ at 900 K, and the second set's often at heavier doping and lower temperature too. Those values hang on the gap, and on giving electrons and holes the same relaxation time. In our DFT code and without spin–orbit coupling, HSE06 gives these bands a gap of 0.74 eV.", "The bands have a gap of 0.16 eV, against a gap of 0.37 eV without spin–orbit coupling. The 4f electrons of Ho are held in the core. That leaves out their moments, which would scatter the carriers, and their levels, which may lie in the gap and trap them.", "Within 0.3 eV of their top, the valence bands have maxima at Γ (one valley, shared by 2 bands).", "The undoped values hang on the gap, and the coefficient above all on the assumption that electrons and holes have the same relaxation time. At 900 K the two sets disagree even in its sign, so the bands alone don't settle it. At 300 K they hold only for a perfect crystal, since a real one's defects can outnumber so few carriers.", "A null Seebeck coefficient at one doping is where the Fermi level would lie over 0.5 eV beyond the gap, which wasn't calculated.", "The highest power factor is sought among the dopings of 10¹⁷ to 10²¹ per cm³ that give the coefficient the carriers' own sign, and leave the Fermi level within 0.5 eV of the gap. At 600 and 900 K it is still rising at one of those limits. At 600 and 900 K its coefficient is under 100 μV/K in size, so the carriers' own conduction of heat would leave a poor thermoelectric.", "The remaining notes are on the crystal's structure and ground state.", "Without spin–orbit coupling, a narrow gap in r²SCAN of a compound of Sb, Te, Hg or Tl can be too wide as well as too narrow."]}, "run_times": {"this_property": ["VASP, r²SCAN single point, 2 runs (3 atoms): 25 s (4×4×4 k-mesh, light settings) and 46 s (7×7×7 k-mesh) on 4 vCPUs.", "VASP, r²SCAN single point with band energies (3 atoms, 7×7×7 k-mesh, bands at 76 k-points): 1.7 min on 4 vCPUs (AMD EPYC).", "VASP, r²SCAN+SOC single point with band energies, 4 runs (3 atoms, 7×7×7 k-mesh): from 4.9 min (bands at 12 k-points) to 11 min (bands at 63 k-points) on 4 vCPUs, summing to 31 min.", "BoltzTraP2, band interpolation and Boltzmann transport (3 atoms, 10 bands, 89 irreducible k-points): 18 s on 4 vCPUs (AMD EPYC).", "BoltzTraP2, band interpolation and search for valleys (3 atoms, 10 bands, 89 irreducible k-points): 19 s on 4 vCPUs (AMD EPYC).", "Together these used 2.3 vCPU-hours."]}}